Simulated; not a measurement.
{"formula": "ZrPtSi", "space_group": "Pnma", "property": "surface energy and work function", "of": {"face": "(0 0 1)", "termination": "Pt, with Si at 0.43 Å beneath it as cut"}, "method": {"name": "r²SCAN on a slab", "program": "dft", "known_error": "In our r²SCAN tests, work functions were 0.2 eV too low on average and up to 0.7 (37 faces of 16 crystals), and five elements' mean surface energies within 21% of measurement; compounds' are untested."}, "notes": ["The surface stress is rough: in our test on one face of a metal, it went from 0.8 to 1.9 N/m with the mesh and the thickness.", "The slab is bare and stoichiometric. A learned potential (PET-OMat) chose its cut and starting positions, from which r²SCAN relaxed it. A reconstruction may have been missed, and no other thickness was tried.", "The values leave out spin–orbit coupling."], "values": {"surface_energy_J_per_m2": 2.21, "work_function_eV": 4.35, "tensile_surface_stress_averaged_over_directions_N_per_m": 1.7, "outer_atoms_move_out_from_slab_middle_A": {"Pt": -0.28}}, "structure": {"cell": {"a": 6.629, "b": 3.912, "c": 7.567}, "sites": [["Zr", "4c", 0.024, 0.25, 0.1781], ["Pt", "4c", 0.1453, 0.25, 0.5647], ["Si", "4c", 0.2641, 0.25, 0.8785]], "relaxed_in": "r²SCAN", "starting_structure": "a measured one from the Crystallography Open Database", "slab": {"atoms": 24, "thickness_A": 15.1, "surface_cell": {"a": 3.91, "b": 6.63, "gamma": 90.0}}}, "ground_state": {"method": "r²SCAN", "program": "dft", "energy_above_hull_meV_per_atom": 0, "magnetic_order": "none"}, "notes_on_the_results": {"notes": ["The cut breaks 15.4 Pt–Si (2.48 Å), 15.4 Zr–Pt (3.03 to 3.11 Å), 7.7 Pt–Pt (2.92 Å), 7.7 Zr–Si (2.77 Å) and 7.7 Zr–Zr (3.34 Å) bonds per nm², for the two new faces together.", "Another cut of this face gives 2.48 J/m²."]}, "run_times": {"this_property": ["The learned potential PET-OMat, first guess at the structure, which DFT may not use (12 atoms): 13 s on 4 vCPUs (AMD EPYC).", "The learned potential PET-OMat, screening and relaxations of candidate slabs, 3 runs (at most 112 atoms): from 43 s (1 face) to 2.4 min (13 faces) on 16 vCPUs (AMD EPYC), summing to 4.0 min.", "r²SCAN relaxation in a fixed cell, 3 runs (cell with vacuum): from 25 s (24 atoms, 50 k-points, 6 steps) to 54 s (60 atoms, 20 k-points, 5 steps) on 16 vCPUs (AMD EPYC), summing to 1.9 min.", "r²SCAN relaxation in a fixed cell (24 atoms, 60 k-points, cell with vacuum, 6 steps): 2.6 min on 4 vCPUs (Intel Xeon 6975P-C).", "r²SCAN single point, 4 runs: from 17 s (12 atoms, 1,120 k-points) to 83 s (60 atoms, 48 k-points, cell with vacuum) on 16 vCPUs (AMD EPYC), summing to 2.6 min.", "r²SCAN single point, 3 runs: from 61 s (12 atoms, 1,134 k-points) to 2.4 min (12 atoms, 1,248 k-points) on 4 vCPUs (Intel Xeon 6975P-C), summing to 4.5 min.", "Together these used 2.7 vCPU-hours.", "These runs were for 4 cuts of its faces together."]}}